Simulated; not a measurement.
{"formula": "ScAg2In", "space_group": "P6_3/mmc", "property": "relaxed structure and formation energy", "method": {"name": "r²SCAN", "program": "dft", "known_error": "On alloys and other crystals with few anions or none in our tests, it missed measured formation enthalpies by 0.05 eV per atom and volumes by 1.5% on average. Its competing phases and elements may have used any of our builds. Put on one zero, their energies agreed within 0.13 meV per atom in nine of ten, but about one magnetic run in fifty ended in another state."}, "notes": ["A learned potential took the relaxation's first steps, and DFT finished it. No distortion of lower symmetry was looked for, except any that an order of spins or orbitals brings, so the crystal may be unstable against one.", "The hull is built from a list of measured and predicted phases of these elements, in the same method. Most of those were relaxed by a learned potential and then loosely by DFT, which in a few left the potential's cell as it was.", "In our tests the cohesive energies of 22 transition metals missed by 0.4 eV per atom on average, and a compound carries its elements' errors in proportion.", "The states at the Fermi level are averaged over about 0.1 eV.", "The formation energy is relative to hcp Sc (ferromagnetic in r²SCAN, unlike the real metal; the moments lower that metal by about 40 meV per Sc atom), fcc Ag and tetragonal In."], "values": {"formation_energy_eV_per_atom": -0.26, "energy_above_hull_meV_per_atom": 77, "cohesive_energy_eV_per_atom": 3.3, "band_gap_eV": 0.0, "states_at_fermi_level_per_eV_per_atom": 0.6, "unenhanced_sommerfeld_coefficient_mJ_per_K2_per_mol_of_atoms": 1.42, "density_g_per_cm3": 7.71, "volume_Å3_per_atom": 20.22, "magnetic_order": "none", "dimensions_of_bonding": 3, "is_polar": false, "nearest_neighbours_Å": {"Ag–Ag": 2.75, "Ag–In": 2.8, "Sc–Ag": 2.94}, "neighbours": {"Sc": "8 Ag (2 at 2.94 and 6 at 3.02 Å) and 6 In at 3.44 Å", "Ag": "4 Ag (1 at 2.75 and 3 at 3.11 Å), 3 In at 2.80 Å and 4 Sc (1 at 2.94 and 3 at 3.02 Å)", "In": "6 Ag at 2.80 Å and 6 Sc at 3.44 Å"}, "lowest_mixture_of_other_formulas": [{"formula": "ScAg4", "space_group": "I4/m", "share_of_atoms": 0.469, "formation_energy_eV_per_atom": -0.187, "structure_is_from": "the Materials Project"}, {"formula": "ScAgIn", "space_group": "P-62m", "share_of_atoms": 0.281, "formation_energy_eV_per_atom": -0.401, "structure_is_from": "OQMD"}, {"formula": "Sc2AgIn5", "space_group": "Pbam", "share_of_atoms": 0.25, "formation_energy_eV_per_atom": -0.409, "structure_is_by_analogy": true}], "energy_above_that_mixture_meV_per_atom": 43}, "measured": ["Measured on ScInAg2 (Fm-3m): volume 18.97 Å³/atom (diffraction)."], "structure": {"cell": {"a": 4.655, "c": 8.619}, "sites": [["Sc", "2c", "1/3", "2/3", 0.25], ["Ag", "4f", "1/3", "2/3", 0.5905], ["In", "2a", 0, 0, 0]], "relaxed_in": "r²SCAN", "before_relaxation": {"source": "a calculated one from the Open Quantum Materials Database", "space_group": "P6_3/mmc", "cell": {"a": 4.683, "c": 8.612}, "sites": [["Sc", "2c", "1/3", "2/3", 0.25], ["Ag", "4f", "1/3", "2/3", 0.5906], ["In", "2a", 0, 0, 0]]}}, "notes_on_the_results": {"notes": ["The crystal lies 77 meV per atom above another structure of this formula, a measured one (COD 1509650) in space group Fm-3m. That structure has a formation energy of −0.337 eV per atom and 19.1 Å³ per atom, and is listed with 4 atoms in its primitive cell. On its own mesh of k-points, that structure's gap is zero in r²SCAN.", "No lower state came from starting with parallel or opposed spins."]}, "run_times": {"relaxation_and_ground_state": ["The learned potential PET-MAD, first guess at the structure, which DFT may not use (8 atoms): 10 s on 4 vCPUs (AMD EPYC).", "r²SCAN single point, 7 runs (8 atoms): from 9 s (256 k-points, light settings) to 19 s (726 k-points) on 4 vCPUs (Intel Xeon), summing to 1.7 min.", "r²SCAN single point, 3 runs (16 atoms, 128 k-points, spin-polarised, light settings): 5 to 23 s each on 16 vCPUs, summing to 35 s.", "r²SCAN relaxation (8 atoms, 320 k-points, 4 steps): 21 s on 4 vCPUs (Intel Xeon).", "r²SCAN single point with band energies (8 atoms, 405 k-points, bands at 128 k-points): 23 s on 4 vCPUs (Intel Xeon).", "Together these used 20 vCPU-minutes."]}}